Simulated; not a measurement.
{"formula": "FeOTe", "space_group": "Pmma", "property": "magnetic ordering temperature, exchange couplings and magnons", "method": {"name": "r²SCAN linear response, with a classical Monte Carlo", "program": "The DFT code and UppASD 6.0.2"}, "notes": ["These values belong to the calculated collinear order, which may well not be the real one, and another order would have others.", "The spins are turned slightly, with all the electrons free to relax, and the energy is mapped on E = −Σ J e·e over pairs of unit vectors, so a positive J favours parallel spins.", "The model leaves out anisotropy, which can hold a collinear order against a small gain.", "The Curie–Weiss temperature is much rougher than an ordering temperature, and can have the wrong sign where couplings compete.", "A coupling's neighbours are the number of such pairs that an atom of its first site has, on average.", "The values leave out spin–orbit coupling.", "The remaining notes are on the crystal's structure and ground state.", "Without a U, r²SCAN+rVV10 can turn an insulating oxide or halide with moments into a metal.", "r²SCAN+rVV10 can give a metal moments that are too large, or that the real one lacks, and can choose the wrong order."], "caution": "Some of these results are doubtful; see the notes after them.", "structure": {"cell": {"a": 4.43, "b": 5.801, "c": 3.903}, "sites": [["Fe", "2e", 0.25, 0, 0.2468], ["O", "2e", 0.25, 0, 0.7473], ["Te", "2f", 0.25, 0.5, 0.2502]], "relaxed_in": "r²SCAN+rVV10", "starting_structure": "a calculated one from the Alexandria database"}, "values": {"neel_temperature_K": null, "mean_field_temperature_K": null, "curie_weiss_temperature_K": -573, "model_keeps_the_order": false, "magnon_bandwidth_meV": null, "mean_spins_with_what_they_induce_μB": {"Fe": 4.2}, "chief_couplings": [{"pair": "Fe–Fe", "distance_Å": 2.94, "neighbours": 2, "spins": "opposed", "J_meV": 3.0}, {"pair": "Fe–Fe", "distance_Å": 2.97, "neighbours": 2, "spins": "parallel", "J_meV": 2.3}, {"pair": "Fe–Fe", "distance_Å": 3.9, "neighbours": 2, "spins": "opposed", "J_meV": -36.1}, {"pair": "Fe–Fe", "distance_Å": 4.43, "neighbours": 2, "spins": "parallel", "J_meV": -16.0}, {"pair": "Fe–Fe", "distance_Å": 5.8, "neighbours": 2, "spins": "opposed", "J_meV": -28.8}, {"pair": "Fe–Fe", "distance_Å": 6.51, "neighbours": 4, "spins": "parallel", "J_meV": 1.5}, {"pair": "Fe–Fe", "distance_Å": 6.51, "neighbours": 4, "spins": "opposed", "J_meV": 0.9}]}, "ground_state": {"method": "r²SCAN+rVV10", "program": "dft", "energy_above_hull_meV_per_atom": 216, "magnetic_order": "antiferromagnetic"}, "notes_on_the_results": {"notes": ["An oxide or a halide without a gap is often a false metal, whose couplings can be far from the real crystal's.", "In this calculation it is a metal. The moment on O (0.13 μB) counts as induced, and not as a spin. Induced moments are by Hirshfeld's partitioning.", "All of one atom's couplings add up to: Fe +107 meV. In such a sum each counts as positive where it favours this order. The model fades them out between 12 and 24 Å, and each sum is of the faded ones, though the chief couplings are given whole. In the model, parallel spins lie 128 meV per spin above this order, with the structure held.", "Cooled in UppASD, the model ends in a spiral or canted state, 26 meV per spin below this order. That gain is 32.3% of the cooled state's energy. In that state the Fe–Fe pairs at 4.43 Å that are parallel in this order have a mean cosine of −1.00, and the Fe–Fe pairs at 6.51 Å that are parallel in this order have a mean cosine of 0.00.", "In a classical Monte Carlo (UppASD) the cooled state orders at 428 K, against 613 K in mean field. Since that state isn't the collinear order that was calculated, neither of its temperatures is given as a value. Couplings from small turns may not hold so far from the calculated order, so they suggest only that turning some spins would lower it. The order's stiffness depends on distant couplings, which fade out of the model between 12 and 24 Å, so the Monte Carlo's figure is rough.", "The response is on a k-mesh of 539 points, with a smearing of 0.1 eV.", "A metal's distant couplings converge slowly. In our test on 142 metals of up to 16 atoms, by the force theorem, a k-mesh 1.5 times as fine, with the couplings faded out by 36 Å, changed the mean-field temperature by a median 1%. It changed those stiffnesses and magnon speeds that we would give as values by a median 3%, and one in ten by over 14%, and it reversed the order's stability against small turns in 9 of the metals.", "The remaining notes are on the crystal's structure and ground state.", "The crystal's structure is within 0.1 Å of space group Cmmm.", "The crystal's relaxation began in space group P4/mmm with 3 atoms in the primitive cell, and didn't keep that symmetry.", "Another structure of this formula, one from Alexandria in space group Pm, lies 72 meV per atom below the crystal.", "Against the structure on which the magnetic orders were first compared, the lowest one's relaxation strains the crystal by up to 6.8%."]}, "run_times": {"this_property": ["r²SCAN single point (12 atoms, 72 k-points, spin-polarised, light settings): 12 s on 4 vCPUs (Intel Xeon).", "r²SCAN single point with exchange couplings (12 atoms, 539 k-points, spin-polarised): 4.1 min on 16 vCPUs (Intel Xeon).", "UppASD, classical Heisenberg Monte Carlo temperature scan with the model's ground state (4 spins and 2,276 couplings per cell, supercells of some thousands of spins): 7.3 min on 2 vCPUs (Intel Xeon).", "Together these used 82 vCPU-minutes."]}}